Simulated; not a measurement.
{"formula": "Ba2Pt4AgSb3", "space_group": "P-4m2", "property": "orbital make-up of the electronic states", "method": {"name": "r²SCAN, with Löwdin's projections of the states", "program": "our DFT code", "known_error": "In our tests on 61 crystals, our DFT code and VASP agreed within 0.05 eV on a centre and 1 point on a share nine times in ten, but another choice of orbitals often changes a share by 10 to 60% of itself, and typically moves a centre by 0.1 eV, or by 0.3 for an early metal's d and 0.7 for a metal's p."}, "notes": ["Our DFT code projects the states on free atoms' orbitals, made orthogonal by Löwdin's method, and our own script averages over energy, so counts and shares are approximate.", "A shell's centre is the mean energy of the middle 80% of its filled states, over all its element's atoms, and its marks are the means around their 10% and 90% points. Its count includes its share of the bonds, so a formally empty shell has one too.", "Energies are from the Fermi level, and states are counted down to −12 eV, or −17 for Ba 5p, Sb 5s and Sb 5p. A shell may have gaps between its marks, so its centre is a mean and needn't be a level. Weight in a distant band can pull a mark far out, and the centre too.", "Densities of states are of both spins, and are converged to about 5%, except beside narrow peaks and in dips. Those at the Fermi level are averaged over about 0.1 eV, so beside a steep edge they take in its tail.", "The rest of the states lies in shells that aren't named, such as most elements' outer s, or in no orbital, as between the atoms. Most metals' empty p shells aren't projected on, so their neighbours' counts and shares take in part of that weight.", "The empty d shell of Ba is projected on for the shares, and not for the counts.", "The d shell of Ba is wide enough to take in part of the neighbours' states, so its weight at the Fermi level can be too high.", "These states are calculated without spin–orbit coupling, which would split Ba 5p, Pt 5d and Sb 5p."], "structure": {"cell": {"a": 4.741, "c": 10.586}, "sites": [["Ba", "2g", 0, 0.5, 0.2527], ["Pt", "1a", 0, 0, 0], ["Pt", "1b", 0.5, 0.5, 0], ["Pt", "2g", 0, 0.5, 0.6262], ["Ag", "1c", 0.5, 0.5, 0.5], ["Sb", "1d", 0, 0, 0.5], ["Sb", "2g", 0, 0.5, 0.8762]], "relaxed_in": "r²SCAN", "starting_structure": "a calculated one from the Alexandria database"}, "values": {"filled_shells": {"Ba 5p": {"electrons_per_atom": 6.0, "centre_eV": -13.39, "lower_mark_eV": -13.6, "upper_mark_eV": -12.4}, "Pt 5d": {"electrons_per_atom": 9.2, "centre_eV": -3.14, "lower_mark_eV": -4.9, "upper_mark_eV": -1.5}, "Ag 4d": {"electrons_per_atom": 9.9, "centre_eV": -4.56, "lower_mark_eV": -5.4, "upper_mark_eV": -2.4}, "Sb 5s": {"electrons_per_atom": 1.7, "centre_eV": -9.89, "lower_mark_eV": -11.1, "upper_mark_eV": -4.0}, "Sb 5p": {"electrons_per_atom": 3.7, "centre_eV": -3.66, "lower_mark_eV": -5.9, "upper_mark_eV": -0.6}}, "states_at_the_fermi_level_per_eV_per_atom": 0.41, "mean_states_per_eV_per_atom_in_ranges_from_the_fermi_level": {"−1.5 to 0 eV": 0.53, "−0.3 to 0 eV": 0.42, "0 to 0.3 eV": 0.42, "0 to 1.5 eV": 0.35}, "shares_at_the_fermi_level_percent": {"Sb 5p": 32, "Pt 5d": 32, "Ba 5d": 19, "Sb 5s": 2, "Ag 4d": 1, "the rest": 13}, "states_at_the_fermi_level_per_eV_per_atom_of_its_element": {"Ba 5d": 0.39, "Pt 5d": 0.33, "Ag 4d": 0.052, "Sb 5s": 0.034, "Sb 5p": 0.45}}, "ground_state": {"method": "r²SCAN", "program": "our DFT code", "energy_above_hull_meV_per_atom": 0, "magnetic_order": "none"}, "notes_on_the_results": {"notes": ["Within 1.5 eV of the Fermi level the density of states, per eV and atom and averaged over about 0.1 eV, is highest (0.65) at −1.15 eV. Within 1.5 eV of the Fermi level it is lowest (0.30) at +1.20 eV."]}, "run_times": {"this_property": ["Our DFT code, r²SCAN single point with density of states, 2 runs (10 atoms, 256 k-points, 1,372-point k-mesh for the density of states): 38 to 43 s each on 16 vCPUs (AMD EPYC).", "Of these, the runs added for the analysis of the shells (methods run: r²SCAN) used 10 vCPU-minutes.", "Of these, the runs added for the analysis of the Fermi level (methods run: r²SCAN) used 11 vCPU-minutes.", "A calculation may also rest on runs that weren't added for it."]}}